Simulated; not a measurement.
{"formula": "AgCrS2", "space_group": "R3m", "property": "surface energy and band edges", "of": {"face": "(1 0 -1 4)", "terminations": ["half a plane of Ag, with S at 1.38 Å beneath it as cut", "half a plane of Ag, with S at 0.83 Å beneath it as cut"]}, "method": {"name": "r²SCAN on a slab", "program": "dft"}, "notes": ["The cut leaves half of one plane on each side, and a face that ends in a whole plane can have very different values.", "The cut breaks 7.2 Ag–S (2.41 to 2.71 Å), 7.2 Cr–S (2.39 to 2.45 Å) and 1.8 Ag–Cr (3.13 Å) bonds per nm², for the two new faces together.", "The slab's two sides differ, so its energy and stress are their means, and any pair of numbers is in the order of the terminations.", "The slab is bare and stoichiometric. A learned potential (PET-OMat) chose its cut.", "The remaining notes are on the crystal's structure and ground state.", "A real form can lie above another if it is made at high pressure or temperature. DFT can also misrank two forms, as r²SCAN puts rutile above anatase, and hcp Co above bcc.", "r²SCAN can choose the wrong magnetic order, or give one to a crystal that really has none."], "caution": "Some of these results are doubtful; see the notes after them.", "values": {"mean_surface_energy_J_per_m2": null, "ionisation_energy_eV": null, "electron_affinity_eV": null}, "structure": {"cell": {"a": 3.529, "c": 20.387}, "sites": [["Ag", "3a", 0, 0, 0], ["Cr", "3a", 0, 0, 0.1537], ["S", "3a", 0, 0, 0.4206], ["S", "3a", 0, 0, 0.8816]], "relaxed_in": "r²SCAN", "starting_structure": "a measured one from the Crystallography Open Database", "slab": {"atoms": 96, "thickness_A": 15.7, "surface_cell": {"a": 7.06, "b": 15.85, "gamma": 90.0}}}, "ground_state": {"method": "r²SCAN", "program": "dft", "energy_above_hull_meV_per_atom": 13, "magnetic_order": "antiferromagnetic"}, "notes_on_the_results": {"notes": ["As cut, the slab has an electric field inside, from a polar cut or from charge that passes between its sides, and it wasn't relaxed. Another termination of this face needn't have one. Such a field tilts a slab's levels, and makes its energy depend on its thickness. So its figures are unreliable, and none is given as a value.", "The remaining notes are on the crystal's structure and ground state.", "The crystal lies 13 meV per atom above another structure of this formula, one built by analogy with a form of AuCrS₂, in space group R-3m.", "Without a U, the gap in r²SCAN of a compound with moments on an open d shell can be several times too narrow."], "on_the_method": {"known_error": "None applies, since it gives no value."}}, "run_times": {"this_property": ["The learned potential PET-OMat, first guess at the structure, which DFT may not use (8 atoms): 12 s on 4 vCPUs (AMD EPYC).", "The learned potential PET-OMat, screening and relaxations of candidate slabs, 5 runs (at most 96 atoms): from 33 s (1 face) to 3.9 min (12 faces) on 16 vCPUs, summing to 11 min.", "r²SCAN single point, 25 runs (spin-polarised): from 12 s (16 atoms, 60 k-points) to 8.3 min (80 atoms, 48 k-points, cell with vacuum) on 16 vCPUs, summing to 62 min.", "r²SCAN single point, 6 runs (spin-polarised): from 20 s (8 atoms, 96 k-points) to 55 s (16 atoms, 24 k-points, cell with vacuum) on 4 vCPUs (AMD EPYC), summing to 2.8 min.", "r²SCAN relaxation in a fixed cell, 6 runs (spin-polarised, cell with vacuum): from 17 s (16 atoms, 15 k-points, 4 steps) to 16 min (80 atoms, 22 k-points, 9 steps) on 16 vCPUs (AMD EPYC), summing to 28 min.", "HSE06 single point with band energies (8 atoms, 64 k-points, bands at 4 k-points, spin-polarised): 32 s on 16 vCPUs (AMD EPYC).", "r²SCAN single point with band energies (8 atoms, 64 k-points, bands at 1 k-point, spin-polarised): 7 s on 4 vCPUs (AMD EPYC).", "r²SCAN single point with band energies (80 atoms, 48 k-points, bands at 16 k-points, spin-polarised, cell with vacuum): 11 min on 16 vCPUs (AMD EPYC).", "HSE06 single point (16 atoms, 24 k-points, spin-polarised, cell with vacuum): 15 min on 16 vCPUs (AMD EPYC).", "HSE06 single point (56 atoms, 6 k-points, spin-polarised, cell with vacuum): 97 min on 32 vCPUs (AMD EPYC).", "Together these used 86 vCPU-hours.", "These runs were for 8 cuts of its faces together."]}}